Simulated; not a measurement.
{"formula": "C8H6ClN3O", "space_group": "P-1", "property": "orbital make-up of the electronic states", "method": {"name": "r²SCAN+rVV10, with Löwdin's projections of the states", "program": "our DFT code", "known_error": "In our tests on 61 crystals, our DFT code and VASP agreed within 0.05 eV on a centre and 1 point on a share nine times in ten, but another choice of orbitals often changes a share by 10 to 60% of itself, and typically moves a centre by 0.1 eV, or by 0.3 for an early metal's d and 0.7 for a metal's p."}, "notes": ["Our DFT code projects the states on free atoms' orbitals, made orthogonal by Löwdin's method, and our own script averages over energy, so counts and shares are approximate.", "A shell's centre is the mean energy of the middle 80% of its filled states, over all its element's atoms, and its marks are the means around their 10% and 90% points. Its count includes its share of the bonds, so a formally empty shell has one too.", "Energies are from the valence-band top, and states are counted down to −12 eV. A shell may have gaps between its marks, so its centre is a mean and needn't be a level. Weight in a distant band can pull a mark far out, and the centre too.", "The shares of the highest filled and the lowest empty state are means over any states that are degenerate with them. Those within 0.3 eV can differ, since a flatter band nearby can outweigh that state.", "The rest of the states lies in shells that aren't named, such as most elements' outer s, or in no orbital, as between the atoms.", "The remaining notes are on the crystal's structure and ground state.", "In a crystal of molecules, the gap in r²SCAN+rVV10 was typically 35 to 45% narrower than by G₀W₀ in our tests."], "caution": "Some of these results are doubtful; see the notes after them.", "structure": {"cell": {"a": 6.492, "b": 6.887, "c": 9.235, "alpha": 81.89, "beta": 86.67, "gamma": 71.15}, "sites": [["C", "2i", 0.0282, 0.2529, 0.4729], ["C", "2i", 0.044, 0.127, 0.7303], ["C", "2i", 0.0485, 0.3763, 0.2048], ["C", "2i", 0.1494, 0.1622, 0.599], ["C", "2i", 0.1814, 0.8198, 0.2663], ["C", "2i", 0.1978, 0.6952, 0.522], ["C", "2i", 0.3027, 0.7324, 0.3912], ["C", "2i", 0.4048, 0.3111, 0.2048], ["H", "2i", 0.1364, 0.0576, 0.8289], ["H", "2i", 0.2124, 0.4493, 0.0105], ["H", "2i", 0.2913, 0.6284, 0.6197], ["H", "2i", 0.3251, 0.1144, 0.5935], ["H", "2i", 0.4779, 0.6934, 0.3876], ["H", "2i", 0.433, 0.6946, 0.8331], ["O", "2i", 0.1435, 0.5705, 0.8335], ["N", "2i", 0.1365, 0.2914, 0.3409], ["N", "2i", 0.2254, 0.3877, 0.1197], ["N", "2i", 0.3589, 0.2505, 0.3388], ["Cl", "2i", 0.3169, 0.866, 0.1029]], "relaxed_in": "r²SCAN+rVV10", "starting_structure": "a measured one from the Crystallography Open Database"}, "values": {"filled_shells": {"C 2p": {"electrons_per_atom": 2.6, "centre_eV": -5.36, "lower_mark_eV": -9.9, "upper_mark_eV": -1.2}, "H 1s": {"electrons_per_atom": 0.6, "centre_eV": -6.7, "lower_mark_eV": -10.5, "upper_mark_eV": -3.7}, "O 2p": {"electrons_per_atom": 4.7, "centre_eV": -3.8, "lower_mark_eV": -7.3, "upper_mark_eV": -1.2}, "N 2p": {"electrons_per_atom": 3.3, "centre_eV": -5.55, "lower_mark_eV": -10.8, "upper_mark_eV": -1.2}, "Cl 3p": {"electrons_per_atom": 5.1, "centre_eV": -3.56, "lower_mark_eV": -7.0, "upper_mark_eV": -2.0}}, "shares_within_0.3_eV_of_the_valence_band_top_percent": {"C 2p": 57, "N 2p": 22, "O 2p": 13, "Cl 3p": 7, "the rest": 1}, "shares_within_0.3_eV_of_the_conduction_band_bottom_percent": {"C 2p": 79, "N 2p": 9, "O 2p": 3, "Cl 3p": 2, "H 1s": 1, "the rest": 7}, "shares_of_the_highest_filled_state_percent": {"C 2p": 58, "N 2p": 21, "O 2p": 12, "Cl 3p": 8, "the rest": 1}, "shares_of_the_lowest_empty_state_percent": {"C 2p": 81, "N 2p": 8, "H 1s": 1, "the rest": 9}}, "ground_state": {"method": "r²SCAN+rVV10", "program": "our DFT code", "energy_above_hull_meV_per_atom": 282, "magnetic_order": "none"}, "notes_on_the_results": {"notes": ["What a shell has below the lowest energy that is counted, as in the 2s bands of N, O and F, is left out, so its count can be short. That limit may run through a band here, so the marks and centres of H 1s and N 2p may depend on it.", "The remaining notes are on the crystal's structure and ground state.", "Its volume ends 6% smaller than in the measured structure from which it began. The calculation leaves out thermal and zero-point expansion."]}, "run_times": {"this_property": ["Our DFT code, r²SCAN+rVV10 single point with density of states (38 atoms, 48 k-points, 486-point k-mesh for the density of states): 2.4 min on 16 vCPUs (Intel Xeon)."]}}